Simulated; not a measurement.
{"formula": "ErSeI", "space_group": "Pmmn", "property": "shifts of the vibrations at Γ with pressure", "method": {"name": "harmonic modes at Γ, from force constants by displacements in r²SCAN+rVV10, in cells with 2% less and more volume, with the shape and atoms relaxed", "program": "Our DFT code, with our own scripts for the modes and their slopes", "known_error": "In our tests on 14 insulators without moments, half of 62 measured slopes, all under 10 cm⁻¹ per GPa, were met within 0.4, and nine in ten within 1.1."}, "notes": ["A Grüneisen parameter is −d ln ν/d ln V, and a slope is that times the frequency over the bulk modulus, both at zero pressure and 0 K.", "Under 50 cm⁻¹ neither a Grüneisen parameter nor a slope counts as a value, since a small error in the forces can change them much.", "In our tests, two codes' Grüneisen parameters differed by up to 0.15 for lines above 170 cm⁻¹, and mostly by up to 0.4 for those from 90 to 150, and none under 90 was compared. For a line near 90 cm⁻¹ that pressure softens fast, they were −5.9 and −4.4.", "Polar modes are taken at their transverse frequencies.", "Our tests of these vibrations against measurement had no crystal with a partly filled 4f shell in the core.", "The values leave out spin–orbit coupling.", "The remaining notes are on the crystal's structure and ground state.", "Er is calculated as trivalent, with its 4f electrons held in the core, so their moment and levels are left out. Its PAW file is pslibrary's, regenerated with an added f projector that was set by agreement with VASP.", "The gap in r²SCAN+rVV10 is usually too narrow, but the 4f levels that are left out, above all Pr's and Tb's, can really lie inside a wide gap, and make the real one narrower still.", "With spin–orbit coupling a gap in r²SCAN+rVV10 is usually too narrow, so it needn't be nearer the real one than the gap without.", "The ground state's values with spin–orbit coupling are our DFT code's without it, plus the changes that VASP finds in r²SCAN, since our DFT code can't add it with our PAW files that hold 4f electrons in the core."], "caution": "The crystal's structure or ground state is in some doubt; see the notes after the results.", "structure": {"origin_choice": 2, "cell": {"a": 4.162, "b": 5.569, "c": 8.831}, "sites": [["Er", "2a", 0.25, 0.25, 0.1246], ["Se", "2b", 0.25, 0.75, 0.0919], ["I", "2b", 0.25, 0.75, 0.6314]], "relaxed_in": "r²SCAN+rVV10", "starting_structure": "a calculated one from the Materials Project"}, "values": {"highest_mode_slope_cm-1_per_GPa": 3.1, "highest_mode_gruneisen_parameter": 0.23, "least_gruneisen_parameter_of_modes_from_50_cm-1": 0.0, "modes": [{"frequency_cm-1": 41, "symmetry": "B2u", "allowed_in": "infrared", "gruneisen_parameter": null, "slope_cm-1_per_GPa": null, "kinetic_energy_and_motion": "I 66%, Er 27%"}, {"frequency_cm-1": 52, "symmetry": "B3g", "allowed_in": "Raman", "gruneisen_parameter": 4.2, "slope_cm-1_per_GPa": 14.6, "kinetic_energy_and_motion": "I 99%"}, {"frequency_cm-1": 54, "symmetry": "B2g", "allowed_in": "Raman", "gruneisen_parameter": 1.4, "slope_cm-1_per_GPa": 5.0, "kinetic_energy_and_motion": "Er 50%, I 42%"}, {"frequency_cm-1": 60, "symmetry": "Ag", "allowed_in": "Raman", "gruneisen_parameter": 0.8, "slope_cm-1_per_GPa": 3.2, "kinetic_energy_and_motion": "I 42%, Er 42%, Se 16%"}, {"frequency_cm-1": 75, "symmetry": "B3g", "allowed_in": "Raman", "gruneisen_parameter": 0.4, "slope_cm-1_per_GPa": 2.2, "kinetic_energy_and_motion": "Er 89%"}, {"frequency_cm-1": 96, "symmetry": "B3u", "allowed_in": "infrared", "gruneisen_parameter": 0.7, "slope_cm-1_per_GPa": 4.7, "kinetic_energy_and_motion": "I 66%, Er 24%"}, {"frequency_cm-1": 103, "symmetry": "B2g", "allowed_in": "Raman", "gruneisen_parameter": 1.1, "slope_cm-1_per_GPa": 7.3, "kinetic_energy_and_motion": "I 57%, Er 34%"}, {"frequency_cm-1": 130, "symmetry": "B3u", "allowed_in": "infrared", "gruneisen_parameter": 0.3, "slope_cm-1_per_GPa": 2.5, "kinetic_energy_and_motion": "Se 69%, Er 31%; stretches Er–Se"}, {"frequency_cm-1": 131, "symmetry": "B1u", "allowed_in": "infrared", "gruneisen_parameter": 0.4, "slope_cm-1_per_GPa": 3.6, "kinetic_energy_and_motion": "I 63%, Se 24%"}, {"frequency_cm-1": 134, "symmetry": "Ag", "allowed_in": "Raman", "gruneisen_parameter": 0.4, "slope_cm-1_per_GPa": 3.8, "kinetic_energy_and_motion": "Se 65%, I 34%"}, {"frequency_cm-1": 141, "symmetry": "B2g", "allowed_in": "Raman", "gruneisen_parameter": 0.2, "slope_cm-1_per_GPa": 1.6, "kinetic_energy_and_motion": "Se 84%, Er 16%; stretches Er–Se"}, {"frequency_cm-1": 164, "symmetry": "Ag", "allowed_in": "Raman", "gruneisen_parameter": 0.4, "slope_cm-1_per_GPa": 3.9, "kinetic_energy_and_motion": "Er 58%, I 23%, Se 19%"}, {"frequency_cm-1": 165, "symmetry": "B2u", "allowed_in": "infrared", "gruneisen_parameter": 0.5, "slope_cm-1_per_GPa": 5.0, "kinetic_energy_and_motion": "Se 71%, Er 28%; stretches Er–Se"}, {"frequency_cm-1": 167, "symmetry": "B1u", "allowed_in": "infrared", "gruneisen_parameter": 0.0, "slope_cm-1_per_GPa": 0.2, "kinetic_energy_and_motion": "Se 55%, Er 42%; stretches Er–Se"}, {"frequency_cm-1": 198, "symmetry": "B3g", "allowed_in": "Raman", "gruneisen_parameter": 0.23, "slope_cm-1_per_GPa": 3.1, "kinetic_energy_and_motion": "Se 90%; stretches Er–Se"}], "bulk_modulus_GPa": 15, "percent_change_of_axes_for_1_percent_of_volume": {"a": 0.1, "b": 0.02, "c": 0.88}}, "ground_state": {"method": "r²SCAN+rVV10", "program": "our DFT code", "energy_above_hull_meV_per_atom": 0, "magnetic_order_without_4f_moments": "none"}, "notes_on_the_results": {"notes": ["A separate calculation of its harmonic spectrum, by frozen waves, found no imaginary mode at its own wavevectors.", "The remaining notes are on the crystal's structure and ground state.", "The ground state's band edges weren't searched for again with spin–orbit coupling, so its gap with that may be too wide."]}, "run_times": {"this_property": ["Our DFT code, r²SCAN+rVV10 relaxation in a fixed cell, 6 runs (6 atoms, 180 k-points): from 6 s (1 step) to 18 s (4 steps) on 16 vCPUs (AMD EPYC), summing to 70 s.", "Our DFT code, r²SCAN+rVV10 finite-difference Γ-point phonons with their ground state, 3 runs (6 atoms, 105 k-points): 93 s to 2.3 min each on 16 vCPUs (Intel Xeon), summing to 5.9 min.", "Together these used 1.9 vCPU-hours."]}}